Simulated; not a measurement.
{"formula": "LiAg2PS4", "space_group": "I-42m", "property": "spin–orbit splittings at the band edges", "method": {"name": "r²SCAN with spin–orbit coupling", "program": "dft", "known_error": "In our tests on 11 semiconductors with no atom heavier than tellurium, r²SCAN's split-off energies were typically 5% under the measured ones (in Carrier and Wei, arXiv:cond-mat/0403409), while its gaps are usually too narrow, and its spin splittings have had only one test against measurement (Sakano et al., arXiv:1205.3005)."}, "notes": ["The bands, and so the gap, were made self-consistent with spin–orbit coupling, with no atom moved.", "Coordinates of k are in the reciprocal axes of the conventional cell.", "The remaining notes are on the crystal's structure and ground state.", "r²SCAN puts Cu's and Ag's filled d levels too high, so such a compound's gap is typically 0.6 to 1.1 eV too narrow, and can close."], "values": {"r²SCAN_gap_without_the_coupling_eV": 2.01, "r²SCAN_gap_with_the_coupling_eV": 2.01, "valence_top_at": "near k = (0.49, 0.49, 0.02)", "conduction_bottom_at": "Γ", "valence_spin_splitting_meV": 7, "valence_spin_splitting_coefficient_α_eV_Å": 0.22, "conduction_spin_splitting_meV": 0, "conduction_spin_splitting_coefficient_α_eV_Å": "under 0.05"}, "structure": {"cell": {"a": 5.605, "c": 10.832}, "sites": [["Li", "2a", 0, 0, 0], ["Ag", "4d", 0, 0.5, 0.25], ["P", "2b", 0, 0, 0.5], ["S", "8i", 0.2147, 0.2147, 0.393]], "relaxed_in": "r²SCAN", "starting_structure": "a calculated one from the Open Quantum Materials Database"}, "ground_state": {"method": "r²SCAN", "program": "dft", "energy_above_hull_meV_per_atom": 22, "magnetic_order": "none"}, "notes_on_the_results": {"notes": ["Without the coupling, neither edge is a threefold level that lies clear of the other bands, so no split-off energy is given.", "Spins at the valence edge: the band's two branches lie 7.4 meV apart. The edge lies 0.020 Å⁻¹ from the zone-boundary point k = (0.5, 0.5, 0), where time reversal makes them meet, and 1.8 meV higher than the band there. Near that point they part by 2αk, with a linear coefficient α of 0.22 eV Å along [1 1 0] and next to nothing across it. The spins keep mostly to one axis, along [1 −1 0]. Their component along it makes up 97% of their squared length, with each direction of k weighted by its splitting squared. The points that are equivalent to it, or nearly, have other axes, and over them all the share is 50%. Rashba's pattern makes up 34% of the spins' squared length, with the same weights.", "Spins at the conduction edge: the band's two branches lie within 1 meV of each other. Near Γ they have no splitting that is linear in k, or one with a coefficient under 0.05 eV Å. The fit gives about 0.020, which is too small to be resolved here."]}, "run_times": {"this_property": ["r²SCAN+SOC single point with band energies (8 atoms, 75 k-points, with a search for the band edges over many further k-points): 13 s on 16 vCPUs (Intel Xeon)."]}}